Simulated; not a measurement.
{"formula": "CsNaPb2I6", "space_group": "R3", "property": "relaxed structure and formation energy", "method": {"name": "r²SCAN+rVV10", "program": "dft"}, "notes": ["A learned potential took the relaxation's first steps, and DFT finished it. No distortion of lower symmetry was looked for, except any that an order of spins or orbitals brings, so the crystal may be unstable against one.", "The values with spin–orbit coupling rest on a further run, with no atom moved. All the others leave it out. In our tests on four compounds of Pb, formation energies lay 0.12 eV per atom below measured enthalpies on average without the coupling, and 0.03 below with it.", "The hull is built from a list of measured and predicted phases of these elements, in the same method. Most of those were relaxed by a learned potential and then loosely by DFT, which in a few left the potential's cell as it was.", "Without spin–orbit coupling, which lowers free atoms of Tl, Pb, Bi and Po, the cohesive energy is too high.", "A label such as Pb1 counts that element's sites, in the structure's order.", "The formation energy is relative to bcc Cs, bcc Na, fcc Pb and solid I₂.", "Our list of phases has no other structure of this formula, so none was compared.", "Without spin–orbit coupling, the gap in r²SCAN+rVV10 of a halide of Tl or Pb is typically about 10% too narrow.", "With spin–orbit coupling a gap in r²SCAN+rVV10 is usually too narrow, so it needn't be nearer the real one than the gap without."], "structure": {"cell": {"a": 8.44, "c": 21.96}, "sites": [["Cs", "3a", 0, 0, 0], ["Na", "3a", 0, 0, 0.466], ["Pb", "3a", 0, 0, 0.2694], ["Pb", "3a", 0, 0, 0.7827], ["I", "9b", 0.0056, 0.3533, 0.5311], ["I", "9b", 0.0107, 0.5766, 0.0331]], "relaxed_in": "r²SCAN+rVV10", "before_relaxation": {"source": "a calculated one from the Alexandria database", "space_group": "R3", "cell": {"a": 8.578, "c": 22.419}, "sites": [["Cs", "3a", 0, 0, 0], ["Na", "3a", 0, 0, 0.47], ["Pb", "3a", 0, 0, 0.2731], ["Pb", "3a", 0, 0, 0.7841], ["I", "9b", 0.0025, 0.3598, 0.5337], ["I", "9b", 0.0137, 0.5805, 0.0384]]}}, "values": {"formation_energy_eV_per_atom": -1.05, "energy_above_hull_meV_per_atom": 62, "cohesive_energy_eV_per_atom": 2.73, "band_gap_eV": 2.38, "gap_is_direct": false, "least_direct_gap_eV": 2.45, "density_g_per_cm3": 4.9, "volume_Å3_per_atom": 45.16, "magnetic_order": "none", "formation_energy_with_spin_orbit_eV_per_atom": -0.993, "band_gap_with_spin_orbit_eV": 1.3, "least_direct_gap_with_spin_orbit_eV": 1.34, "dimensions_of_bonding": 3, "is_polar": true, "nearest_neighbours_Å": {"Pb–I": 3.16, "Na–I": 3.27, "Cs–I": 3.69}, "neighbours": {"Cs": "6 I (3 at 3.69 and 3 at 4.02 Å)", "Na": "6 I (3 at 3.27 and 3 at 3.29 Å) [NaI₆ octahedron, angles 79 to 102°]", "Pb1": "6 I (3 at 3.19 and 3 at 3.23 Å) [PbI₆ octahedron, angles 81 to 98°]", "Pb2": "6 I (3 at 3.16 and 3 at 3.25 Å) [PbI₆ octahedron, angles 81 to 98°]", "I1": "2 Pb at 3.19 and 3.25 Å, 1 Na at 3.29 Å and 1 Cs at 4.02 Å", "I2": "2 Pb at 3.16 and 3.23 Å, 1 Na at 3.27 Å and 1 Cs at 3.69 Å"}, "lowest_mixture_of_other_formulas": [{"formula": "CsPbI3", "space_group": "Pnma", "share_of_atoms": 0.5, "formation_energy_eV_per_atom": -1.196, "structure_is_from": "the Materials Project"}, {"formula": "PbI2", "space_group": "P6_3mc", "share_of_atoms": 0.3, "formation_energy_eV_per_atom": -0.732, "structure_is_from": "the Materials Project"}, {"formula": "NaI", "space_group": "Fm-3m", "share_of_atoms": 0.2, "formation_energy_eV_per_atom": -1.472, "structure_is_from": "the Materials Project"}], "energy_above_that_mixture_meV_per_atom": 62}, "notes_on_the_results": {"notes": ["Through its 6 I, Na shares a face with 1 Pb, edges with 3 Pb, and corners with 3 Pb. Through its 6 I, Pb1 shares a face with 1 Na, and corners with 3 Na and 6 Pb (Pb–I–Pb 134 to 157°). Through its 6 I, Pb2 shares edges with 3 Na, and corners with 6 Pb (Pb–I–Pb 134 to 157°). That count leaves out Cs.", "No moments survive from a start with parallel spins.", "The band gap is indirect, from Γ to a point near k = (0, 0, 0.4). At their nearest, the two edges' k-points lie 0.11 Å⁻¹ apart. The least direct gap lies at a point near k = (0, 0, 0.23). Here k is in the reciprocal axes of the conventional cell."], "on_the_method": {"known_error": "On compounds with a large volume per atom in our tests, it missed measured formation enthalpies by 0.06 eV per atom and volumes by 1.7% on average. Its competing phases and elements may have used any of our builds. Put on one zero, their energies agreed within 0.13 meV per atom in nine of ten, but about one magnetic run in fifty ended in another state."}}, "run_times": {"relaxation_and_ground_state": ["The learned potential PET-MAD, first guess at the structure, which DFT may not use (10 atoms): 14 s on 4 vCPUs (AMD EPYC).", "r²SCAN+rVV10 single point, 2 runs (10 atoms): 9 s (16 k-points) and 25 s (25 k-points, spin-polarised) on 4 vCPUs (Intel Xeon).", "r²SCAN+rVV10 relaxation, 2 runs (10 atoms): 12 s (98 k-points, 2 steps) and 30 s (25 k-points, 8 steps) on 16 vCPUs (Intel Xeon).", "r²SCAN+rVV10 single point with band energies, 2 runs (10 atoms, 3×3×3 k-mesh): 13 s (bands at 37 k-points) and 19 s (bands at 44 k-points) on 16 vCPUs (Intel Xeon).", "r²SCAN+rVV10 single point with band energies, 3 runs (10 atoms, 3×3×3 k-mesh): from 23 s (bands at 15 k-points) to 30 s (bands at 25 k-points) on 4 vCPUs (Intel Xeon), summing to 81 s.", "r²SCAN+rVV10+SOC single point with band energies, 2 runs (10 atoms, 16 k-points): 21 s (bands at 11 k-points) and 62 s (with a search for the band edges over many further k-points) on 16 vCPUs (Intel Xeon).", "Together these used 50 vCPU-minutes."]}}